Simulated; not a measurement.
{"formula": "LiTaO3", "space_group": "R3c", "property": "relaxed structure and ground state", "method": {"name": "r²SCAN+D4", "program": "dft", "in_general": "The crystal is relaxed with density functional theory in a plane-wave PAW code, using r²SCAN+D4, with spin. That is r²SCAN, a meta-GGA functional, with the D4 correction for dispersion forces. DFT starts from a learned potential's guess (PET-MAD or PET-OMat) where that lies near the starting structure, and from the starting structure too where the guess goes far. A few collinear magnetic orders are tried wherever a moment survives, and the relaxation keeps the starting symmetry unless such an order lowers it. All this is at 0 K, for perfectly ordered crystals, without zero-point energy, spin–orbit coupling or a Hubbard U. D4 adds an attraction between pairs of atoms, whose strength goes by their elements, their numbers of neighbours and their estimated charges, and a term for triples. For many elements the pairs' strength can change abruptly with the number of neighbours, which put steps of up to 40 meV per atom in the energies of their measured crystals as we scaled the cells. Such steps turned up with Be, Na, Mg, K, Ca, Cr, Mn, Fe, Co, Ni, Rb, Sr, Tc, Ru, Pd, In, Sn, Cs, Ba, Eu, Re, Os, Tl and Pb, though seldom with some of them. Smaller ones, of up to about 7 meV per atom, also turned up with some of the other elements, most often Mo and W."}, "values": {"volume_Å3_per_atom": 10.44, "density_g_per_cm3": 7.5, "formation_energy_eV_per_atom": -2.983, "band_gap_eV": 4.37, "least_direct_gap_eV": 4.4, "magnetic_order": "none"}, "structure": {"cell": {"a": 5.124, "c": 13.778}, "sites": [["Li", "6a", 0, 0, 0], ["Ta", "6a", 0, 0, 0.2172], ["O", "18b", 0.0459, 0.3438, 0.2861]], "relaxed_in": "r²SCAN+D4", "starting_structure": "a measured one from the Crystallography Open Database", "before_relaxation": {"space_group": "R3c", "cell": {"a": 5.154, "c": 13.783}, "sites": [["Li", "6a", 0, 0, 0], ["Ta", "6a", 0, 0, 0.2201], ["O", "18b", 0.0495, 0.3434, 0.289]]}}, "measured": ["Measured at 293 K: a = 5.154 Å and c = 13.783 Å (Hsu et al., Acta Crystallographica B, 1997; COD 2101846). The relaxed volume is 1.2% smaller. In the measured cell, the relaxed fractional coordinates put every atom within 0.04 Å of its measured place."], "notes_on_the_results": {"notes": ["Relaxed LiTaO₃: space group R3c, 10 atoms in the primitive cell, 10.44 Å³ per atom, 7.50 g/cm³", "Neighbours: Li has 6 O (3 at 2.02 and 3 at 2.28 Å) [LiO₆ octahedron, uneven bonds, angles 73 to 110°]. Ta has 6 O (3 at 1.91 and 3 at 2.07 Å) [TaO₆ octahedron, angles 82 to 97°]. O has 2 Ta at 1.91 and 2.07 Å and 2 Li at 2.02 and 2.28 Å. The shortest Li–Ta distance is 2.99 Å, Li–Li 3.74 Å and Ta–Ta 3.74 Å.", "Formation energy: −2.983 eV per atom, from bcc Li (space group Im-3m), bcc Ta (space group Im-3m) and O₂ molecules.", "Magnetism: no moments survive from a start with parallel spins.", "Band gap (r²SCAN+D4): 4.37 eV, indirect, from a point near k = (0.01, 0.03, 0.48) to Γ. At their nearest, the two edges' k-points lie 0.22 Å⁻¹ apart. The least direct gap is 4.40 eV, at Γ. Here k is in the reciprocal axes of the conventional cell."]}, "run_times": {"this_calculation": ["r²SCAN+D4 single point, 2 runs (10 atoms): 5 s (108 k-points, spin-polarised) and 7 s (432 k-points) on 4 vCPUs (AMD EPYC).", "r²SCAN+D4 relaxation (10 atoms, 108 k-points, 6 steps): 7 s on 4 vCPUs (AMD EPYC).", "r²SCAN+D4 single point with band energies, 3 runs (10 atoms, 108 k-points): from 4 s (bands at 10 k-points) to 7 s (bands at 66 k-points) on 4 vCPUs (AMD EPYC), summing to 15 s.", "Together these used 2.3 vCPU-minutes."]}}